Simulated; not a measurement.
{"formula": "Mg2C", "space_group": "Fm-3m", "property": "point defect", "of": {"defect": "Ni on Mg's site"}, "method": {"name": "r²SCAN supercell at one k-point, searched from several starting structures in PBEsol, corrected for its size, and set against HSE06's band edges", "program": "VASP 6.6.1, with our DFT code for the band edges and the permittivity, and pydefect 0.10.1 for the correction", "known_error": "Twenty-nine levels of Ti to Cu, nearly all in tetrahedral semiconductors, were 0.2 eV from measured ones on average, but both in gaps of over 3.5 eV were 0.8 too high; formation energies were 0.5 eV off for Schottky and Frenkel pairs, nearly all in halides, and a like calculation of neutral oxygen vacancies was 0.8 eV off."}, "notes": ["Aligned by the mean electrostatic potential, HSE06's valence-band top lies 0.40 eV below r²SCAN's, and its conduction-band bottom 0.11 eV below r²SCAN's, whose gap is 1.11 eV with the supercell's settings. Unless it is said below, a deep level stays put while those edges move, so its depth changes by that edge's shift.", "The remaining notes are on the crystal's structure and ground state.", "The gap in r²SCAN is typically 20 to 30% too narrow, by our tests."], "caution": "Some of these results are doubtful; see the notes after them.", "values": {"host_band_gap_eV": 1.4, "stable_charges": [3, 2, 0, -1], "further_charges_may_be_stable": true, "transition_levels": [{"charges": "+3/+2", "above_valence_band_eV": 0.09, "below_conduction_band_eV": 1.31}, {"charges": "+2/0", "above_valence_band_eV": 0.5, "below_conduction_band_eV": 0.9}, {"charges": "0/-1", "above_valence_band_eV": 0.69, "below_conduction_band_eV": 0.71}], "formation_energy_with_fermi_level_at_valence_band_top_eV": {"+4": 1.58, "+3": 0.95, "+2": 1.05, "+1": 1.57, "0": 2.05, "-1": 2.74, "-2": 4.24}, "formation_energy_with_fermi_level_in_mid_gap_eV": 2.04, "growth_for_these_energies": {"favours_the_defect": "most", "chemical_potentials_from_elements_at_0_K_eV": {"Ni": -0.37, "Mg": 0.0}, "in_equilibrium_with": ["the phases into which the crystal would decompose, in its place", "elemental Mg", "solid Mg₂Ni from the Materials Project"]}, "unpaired_electrons": {"+3": 1, "+2": 0, "0": 2, "-1": 1}, "capture_of_a_carrier": {"charge_before": 0, "captures": "electron", "zero_phonon_line_eV": 0.71, "relaxation_energy_eV": 0.61, "mean_phonon_energy_meV": 42, "huang_rhys_factor": null, "classical_barrier_to_nonradiative_capture_eV": 0.0, "emission_peak_if_radiative_eV": null, "emission_width_at_300_K_eV": null}}, "structure": {"cell": {"a": 5.422}, "sites": [["Mg", "8c", 0.25, 0.25, 0.25], ["C", "4a", 0, 0, 0]], "relaxed_in": "r²SCAN", "starting_structure": "a calculated one from the Materials Cloud three-dimensional crystals database, as copied in the data set Massive Atomic Diversity"}, "ground_state": {"method": "r²SCAN", "program": "our DFT code", "energy_above_hull_meV_per_atom": 161, "magnetic_order": "none"}, "notes_on_the_results": {"notes": ["Charges from +4 to −2 were calculated, in a supercell of 60 atoms whose images lie 10.1 Å apart. There, at one mean-value k-point, away from Γ, VASP relaxed 39 defect structures with PBEsol, and then, with r²SCAN, the best at each charge that the defect held. A relaxation stops, often at its first step in the second functional, once it is predicted to gain under 4 meV more in the first or 8 meV in the second, and that gain is counted. One that runs out of steps may have up to 50 meV left. The size correction (after Kumagai and Oba) uses a static permittivity of 15.1.", "The level (+2/0) takes more than one electron at once, but there the charge +1 lies 0.03 eV higher, so near that a negative U isn't shown.", "At a charge of 0, with two unpaired electrons and 71% of the atoms' spin on one Ni, it has 3 C at 2.08 to 2.28 Å and 6 Mg at 2.51 to 2.77 Å, where Mg had 4 C at 2.35 Å and 6 Mg at 2.71 Å (of which 1 C is now 3.12 Å away), and lies 0.6 Å off the site. At a charge of −1, with one unpaired electron and 77% of the atoms' spin on one Ni, it has 2 C at 1.95 Å and 6 Mg at 2.39 to 2.83 Å, where Mg had 4 C at 2.35 Å and 6 Mg at 2.71 Å (of which 2 C are now 3.33 Å away), and lies 1.1 Å off the site, and 2 Mg atoms have moved 0.9 to 1.2 Å towards the defect's site. At a charge of +2, it has 3 C at 1.76 to 2.23 Å and 5 Mg at 2.45 to 2.66 Å, where Mg had 4 C at 2.35 Å and 6 Mg at 2.71 Å (of which 1 Mg is now 3.00 Å away and 1 C is now 2.98 Å away), and lies 0.3 Å off the site, and one C atom has moved 3.1 Å off its site, and two C have formed a bond of 1.31 Å. At a charge of +3, with one unpaired electron and 69% of the atoms' spin on one Ni, it has 3 C at 1.76 to 2.20 Å and 5 Mg at 2.47 to 2.77 Å, where Mg had 4 C at 2.35 Å and 6 Mg at 2.71 Å (of which 1 Mg is now 3.07 Å away and 1 C is now 3.02 Å away), and lies 0.4 Å off the site, and one C atom has moved 3.1 Å off its site, and two C have formed a bond of 1.29 Å.", "These energies put the crystal 161 meV per atom above its competing phases of other formulas, so it is taken as level with them, which narrows the chemical potentials' range or fixes them.", "At a charge of 0 the defect can capture an electron from the conduction-band bottom, which frees 0.71 eV. The atoms then move, by 8.7 amu^½ Å in mass-weighted distance, and give 0.61 eV to phonons, so the emission peaks at 0.10 eV. Of that relaxation, 0.21 eV is the correction for the cell's size, mostly for the ions' polarisation beyond it. The motion and its forces are only those within the cell. By the forces that set off that motion, the phonons' mean energy is 42 meV, and so the Huang–Rhys factor is 15. That makes the band 0.37 eV wide at half its height in the cold, and 0.46 eV at 300 K. The two states' parabolas cross 0.00 eV up, which is the classical barrier to capture without light. Any error in HSE06's gap passes into these energies. Stiff modes rule the phonons' mean energy, and far softer ones the atoms' motion, so that Huang–Rhys factor can't be trusted. This isn't the light of a transition within Ni's own d or f shells, which wasn't calculated. By these energies so much of what the capture frees goes to phonons that it would hardly give light, so its peak and width are only for information. In our tests in GaN, this method's emission peaks were 0.15 to 0.9 eV too low.", "Where Ni has a partly filled d or f shell, its levels are less sure, since r²SCAN misplaces such a shell. That near the valence-band top, and at so high a charge, (+3/+2) may not lie in the gap at all, given the error of the correction for the cell's size.", "No growth is in equilibrium with so unstable a crystal. Its own atoms' chemical potentials are on average 0.16 eV higher than those that are used, and one element's may be many times that, which would shift the formation energies, but not the levels.", "At a charge of +4, where it isn't stable, the last carriers may be the band's own, which only so small a cell holds near the defect. The size correction reaches 2.3 eV, so the energy at a charge of +4 is less sure. The level (+3/+2) lies inside r²SCAN's own valence band, and would leave the gap if it moved with that edge to HSE06's. An electron that might trap itself beside it wasn't sought. Only the nearest neighbours are listed, so longer bonds may be left out."]}, "run_times": {"this_property": ["Our DFT code, r²SCAN single point (3 atoms, 6×6×6 k-mesh): 4 s on 4 vCPUs (AMD EPYC).", "Our DFT code, HSE06 single point with band energies, 2 runs (3 atoms, 7×7×7 k-mesh): 7 s (bands at 1 k-point) and 10 s (bands at 3 k-points) on 16 vCPUs (AMD EPYC).", "Our DFT code, r²SCAN single point with band energies (3 atoms, 432 k-points, bands at 4 k-points): 4 s on 4 vCPUs (AMD EPYC).", "Our DFT code, r²SCAN DFPT Γ-point phonons, permittivity and Born charges with their ground state (3 atoms, 7×7×7 k-mesh, further k-points of its own for the field's response): 9 s on 4 vCPUs (AMD EPYC).", "pydefect, finite-size charge corrections, 40 runs: 2 to 4 s each on 4 vCPUs, summing to 88 s.", "Its runs, timed or not, include those on the perfect crystal, and any on an element, but not those behind its hull of competing phases."]}}